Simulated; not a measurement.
{"formula": "Zn4SeS3", "space_group": "P-43m", "property": "point defect", "of": {"defect": "interstitial S"}, "method": {"name": "r²SCAN supercell at one k-point, searched from several starting structures in PBEsol, corrected for its size, and set against HSE06's band edges, with the energies of the states that are stable or nearly so from a larger supercell of 96 atoms", "program": "VASP 6.6.1, with our DFT code for the band edges and the permittivity, and pydefect 0.10.1 for the correction", "known_error": "This sort of defect wasn't checked systematically, but donors' levels deeper than 0.1 eV were 0.4 eV from measured ones on average, and anion vacancies' 0.6 eV; formation energies were 0.5 eV off for Schottky and Frenkel pairs, nearly all in halides, and a like calculation of neutral oxygen vacancies was 0.8 eV off; those tests had no larger supercell."}, "notes": ["The remaining notes are on the crystal's structure and ground state.", "The gap in r²SCAN is typically 20 to 30% too narrow, by our tests."], "caution": "Some of these results are doubtful; see the notes after them.", "values": {"host_band_gap_eV": 3.03, "stable_charges": [1, 0, -2], "transition_levels": [{"charges": "+1/0", "above_valence_band_eV": 0.5, "below_conduction_band_eV": 2.53}, {"charges": "0/-2", "above_valence_band_eV": 2.78, "below_conduction_band_eV": 0.25}], "formation_energy_with_fermi_level_at_valence_band_top_eV": {"+3": 2.73, "+2": 1.82, "+1": 1.77, "0": 2.26, "-1": 5.67, "-2": 7.83}, "formation_energy_with_fermi_level_in_mid_gap_eV": 2.26, "growth_for_these_energies": {"favours_the_defect": "most", "chemical_potentials_from_elements_at_0_K_eV": {"S": -0.26}, "in_equilibrium_with": ["the phases into which the crystal would decompose, in its place", "elemental Se", "solid ZnS from the Materials Project"]}, "opposite_growth": {"chemical_potentials_from_elements_at_0_K_eV": {"S": -1.96}, "in_equilibrium_with": ["the phases into which the crystal would decompose, in its place", "elemental Zn", "solid ZnSe from the Materials Project"], "adds_to_formation_energy_eV": 1.7}, "unpaired_electrons": {"+1": 1, "0": 0, "-2": 0}, "capture_of_a_carrier": {"charge_before": 1, "captures": "electron", "zero_phonon_line_eV": 2.53, "relaxation_energy_eV": 0.38, "mean_phonon_energy_meV": 39, "huang_rhys_factor": 9.8, "classical_barrier_to_nonradiative_capture_eV": 3.05, "emission_peak_if_radiative_eV": 2.15, "emission_width_at_300_K_eV": 0.36}}, "structure": {"cell": {"a": 5.459}, "sites": [["Zn", "4e", 0.2563, 0.2563, 0.2563], ["Se", "1a", 0, 0, 0], ["S", "3c", 0, 0.5, 0.5]], "relaxed_in": "r²SCAN", "starting_structure": "an ordered model of a disordered alloy, made by putting other elements into a structure from the Materials Project or the Crystallography Open Database and relaxing it with the learned potential PET-OMat"}, "ground_state": {"method": "r²SCAN", "program": "our DFT code", "energy_above_hull_meV_per_atom": 8, "magnetic_order": "none"}, "notes_on_the_results": {"notes": ["Charges from +4 to −2 were calculated, in a supercell of 48 atoms whose images lie 9.5 Å apart. There, at one mean-value k-point, away from Γ, VASP relaxed 38 defect structures with PBEsol, and then, with r²SCAN, the best at each charge that the defect held. A relaxation stops, often at its first step in the second functional, once it is predicted to gain under 4 meV more in the first or 8 meV in the second, and that gain is counted. One that runs out of steps may have up to 50 meV left. The size correction (after Kumagai and Oba) uses a static permittivity of 8.8.", "Aligned by the mean electrostatic potential, HSE06's valence-band top lies 0.42 eV below r²SCAN's, and its conduction-band bottom 0.21 eV above r²SCAN's, whose gap is 2.40 eV with the supercell's settings. Unless it is said below, a deep level stays put while those edges move, so its depth changes by that edge's shift.", "With r²SCAN, VASP also relaxed the states that are stable or nearly so in a larger supercell, of 96 atoms whose images lie 13.4 Å apart, and corrected them likewise. That changed their energies by −0.02 eV at +2, −0.02 eV at +1, +0.03 eV at 0, −0.01 eV at −1 and −0.15 eV at −2. The results include those changes, while the structures, the relaxation that follows a capture and any other state's energy are the first cell's. Counting from the valence-band top, the first cell alone gave (+1/0) at 0.44 eV; (0/−2) at 2.87 eV.", "The level (0/−2) takes more than one electron at once (negative U), and there the charge −1 lies 0.63 eV higher.", "At a charge of −2, it has 4 Zn at 2.24 Å. At a charge of 0, it has 1 S at 2.02 Å and 2 Zn at 2.27 to 2.30 Å, and one S atom has moved 1.1 Å away from it. At a charge of +1, with one unpaired electron and 66% of the atoms' spin on two S, it has 1 S at 1.96 Å and 1 Zn at 2.32 Å, and one S atom has moved 1.0 Å away from it.", "At a charge of +2 it or the atoms near it can rearrange, but the best such structure that was found misses being stable by 0.05 eV where it comes nearest: it has 1 S at 2.08 Å, 1 Zn at 2.28 Å and 1 Se at 2.29 Å, and one Zn atom has moved 1.1 Å away from it.", "These energies put the crystal 8 meV per atom above its competing phases of other formulas, which is within the functional's error, so it is taken as level with them, which narrows the chemical potentials' range or fixes them. From its element at 0 K, whatever else that would form, it costs 0.26 eV less.", "At a charge of +1 the defect can capture an electron from the conduction-band bottom, which frees 2.53 eV. The atoms then move, by 2.7 amu^½ Å in mass-weighted distance, and give 0.38 eV to phonons, so the emission peaks at 2.15 eV. Of that relaxation, 0.12 eV is the correction for the cell's size, mostly for the ions' polarisation beyond it. The motion and its forces are only those within the cell. By the forces that set off that motion, the phonons' mean energy is 39 meV, and so the Huang–Rhys factor is 9.8. That makes the band 0.29 eV wide at half its height in the cold, and 0.36 eV at 300 K. The two states' parabolas cross 3.1 eV up, which is the classical barrier to capture without light. Any error in HSE06's gap passes into these energies. Stiff modes rule the phonons' mean energy, so the Huang–Rhys factor is a lower bound. In our tests in GaN, this method's emission peaks were 0.15 to 0.9 eV too low.", "That near the conduction-band bottom, and at so high a charge, (0/−2) may not lie in the gap at all, given the error of the correction for the cell's size.", "With the Fermi level at the valence-band top, the formation energy is 3.47 eV at a charge of +4. By these runs that charge is never stable, and in a larger cell the defect may not keep it.", "The size correction reaches 2.2 eV in the first supercell, so the energy at a charge of +3 is less sure. Each charge's spin was chosen in PBEsol, at a k-point that splits degenerate levels, so a higher one may be the true one. Only its likeliest places were calculated, so a lower one may have been missed. Only the nearest neighbours are listed, so longer bonds may be left out. HSE06 often makes so wide a gap too narrow, by a few tenths of an eV or, in the widest, by over 2 eV, so levels may lie further from one edge or both than is given, and one just inside the true gap may be missed. The edges' error also passes into the formation energies of charged states, and of those with a shallow or localised carrier."]}, "run_times": {"this_property": ["Our DFT code, r²SCAN single point (8 atoms, 54 k-points): 4 s on 4 vCPUs (AMD EPYC).", "Our DFT code, HSE06 single point with band energies (8 atoms, 54 k-points, bands at 1 k-point): 17 s on 16 vCPUs (AMD EPYC).", "Our DFT code, r²SCAN single point with band energies (8 atoms, 108 k-points, bands at 4 k-points): 7 s on 4 vCPUs (AMD EPYC).", "Our DFT code, r²SCAN DFPT Γ-point phonons, permittivity and Born charges with their ground state (8 atoms, 5×5×5 k-mesh, 5×5×5 k-mesh for the density and further k-points of its own for the field's response): 19 s on 16 vCPUs (AMD EPYC).", "pydefect, finite-size charge corrections, 46 runs: 2 to 4 s each on 4 vCPUs, summing to 1.8 min.", "Its runs, timed or not, include those on the perfect crystal, and any on an element, but not those behind its hull of competing phases."]}}